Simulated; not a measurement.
{"formula": "BaTbAgTe3", "space_group": "Cmcm", "property": "electronic permittivity and Born charges", "method": {"name": "HSE06 perturbation theory, with the ions held, on the structure from r²SCAN+rVV10", "program": "our DFT code", "known_error": "In our tests of HSE06 on 19 crystals without moments, the electronic permittivity was typically 2% from the measured one, and at worst 35% too low, but no tested crystal had 4f in the core."}, "notes": ["The indices and the reflectance, at normal incidence, hold well below the gap and above the vibrations, and the polarisability is by Clausius and Mossotti's relation. A single permittivity is a mean over directions, and the single index and the reflectance follow from the mean electronic permittivity. The principal indices are listed lowest first, and the birefringence is their spread.", "Tensors have x along a and y in the plane of a and b, and a Born tensor is that of the atom at its site's listed position, with a row for each direction of the field. An element's sites are numbered in the structure's order.", "The structure's stability wasn't tested in HSE06.", "The values leave out spin–orbit coupling.", "The remaining notes are on the crystal's structure and ground state.", "Tb is calculated as trivalent, with its 4f electrons held in the core, so their moment and levels are left out. Its PAW file is pslibrary's, regenerated with an added f projector that was set by agreement with VASP.", "r²SCAN+rVV10 puts Cu's and Ag's filled d levels too high, so such a compound's gap is typically 0.6 to 1.1 eV too narrow, and can close.", "With spin–orbit coupling a gap in r²SCAN+rVV10 is usually too narrow, so it needn't be nearer the real one than the gap without.", "The ground state's values with spin–orbit coupling are our DFT code's without it, plus the changes that VASP finds in r²SCAN, since our DFT code can't add it with our PAW files that hold 4f electrons in the core."], "caution": "Some of these results are doubtful; see the notes after them.", "structure": {"cell": {"a": 4.503, "b": 14.973, "c": 11.418}, "sites": [["Ag", "4c", 0, 0.4686, 0.25], ["Ba", "4c", 0, 0.755, 0.25], ["Tb", "4a", 0, 0, 0], ["Te", "4c", 0, 0.0799, 0.25], ["Te", "8f", 0, 0.3606, 0.0515]], "relaxed_in": "r²SCAN+rVV10", "starting_structure": "a calculated one from the Open Quantum Materials Database"}, "values": {"electronic_permittivity": 7.62, "refractive_index": 2.76, "principal_refractive_indices": [2.67, 2.798, 2.814], "birefringence": 0.144, "reflectance_below_the_gap": 0.219, "electronic_polarisability_Å3_per_formula_unit": 31.6, "electronic_permittivity_tensor": [[7.92, 0, 0], [0, 7.13, 0], [0, 0, 7.83]], "born_charges_e": [{"site": "Ag", "mean": 0.62, "tensor": [[0.66, 0, 0], [0, 0.54, 0], [0, 0, 0.67]]}, {"site": "Ba", "mean": 2.99, "tensor": [[2.67, 0, 0], [0, 3.52, 0], [0, 0, 2.78]]}, {"site": "Tb", "mean": 3.83, "tensor": [[4.56, 0, 0], [0, 2.61, -0.12], [0, 0.03, 4.33]]}, {"site": "Te1", "mean": -2.45, "tensor": [[-2.02, 0, 0], [0, -2.13, 0], [0, 0, -3.2]]}, {"site": "Te2", "mean": -2.5, "tensor": [[-2.93, 0, 0], [0, -2.27, 0.24], [0, 0.32, -2.29]]}]}, "ground_state": {"method": "r²SCAN+rVV10", "program": "our DFT code", "energy_above_hull_meV_per_atom": 0, "magnetic_order_without_4f_moments": "none"}, "notes_on_the_results": {"notes": ["The field's k-mesh was a little too coarse. So HSE06's response is corrected by two thirds of the change that r²SCAN shows from that mesh to a converged one, since HSE06's electronic permittivity changed by about that share in our tests. Uncorrected, the mean electronic permittivity is 7.40.", "Where the gap without exact exchange is narrow or closed, as it is here, HSE06's electronic permittivity can be far off.", "The remaining notes are on the crystal's structure and ground state.", "The ground state's band edges weren't searched for again with spin–orbit coupling, so its gap with that may be too wide."]}, "run_times": {"this_property": ["Our DFT code, HSE06 single point (12 atoms, 24 k-points): 2.4 min on 16 vCPUs (AMD EPYC).", "Our DFT code, HSE06 DFPT permittivity and Born charges with their ground state (12 atoms, 24 k-points): 20 min on 32 vCPUs (AMD EPYC).", "Our DFT code, r²SCAN DFPT permittivity and Born charges with their ground state, 2 runs (12 atoms): 96 s (24 k-points) and 11 min (81 k-points, 768-point k-mesh for the field's response in a reduced basis) on 16 vCPUs (AMD EPYC).", "Together these used 15 vCPU-hours."]}}